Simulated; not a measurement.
{"series": "On fluorides and fluorinated surfaces, a metal atom takes 4 HCOO in exchange for the surface's halide", "what_changes": "the surface", "about": "These values are gathered from the members' own records, and the series may have further members that aren't given here. A pair of members is compared in the methods that have both. The methods disagree on it if two put it in opposite orders, each by more than any stated margin, and it's otherwise too close to tell if one is within that margin. Signs are counted likewise. A percentage is null where the mean size is within the margin. Agreement between methods doesn't show that they're right.", "quantities": [{"quantity": "the energy to take up the last ligand from its acid, in eV", "methods_and_checks": ["A model of a step in thermal atomic layer etching. Materials and reagents are varied systematically, so this pair needn't be a known or workable etch. Each value is the energy of its equation's right side less the left, so a large positive one is a very unfavourable step. What isn't in square brackets is a gas. Each gas is the one written molecule, though some would condense or form dimers, as those of Al and Ga do strongly. Plane-wave PAW DFT, with no zero-point terms. Learned potentials proposed the structures, r²SCAN+rVV10 converged them, and any other method is a single point on those. RPBE has no dispersion term, so can put a state that dispersion binds, as it does a large adsorbed molecule, far too high. This sort missed our check against the temperatures at which chlorosilanes and TiCl₄ begin to etch fluoride powders, which tests only an order. Over 17 cases, the energy of an atom's whole removal from one flat face in r²SCAN+rVV10 put 28 of 38 like pairs (74%) in the measured order, where the mark was 75% and chance gives 50%. Those cases rest on seven slabs, and no other ligand or sort of surface was tested. With two or more ligands on the atom, one search alone can miss a far lower form. "], "members": [{"member": "HfF₄(100)", "note": "[Hf with 3 HCOO] + HCOOH → [Hf with 4 HCOO] + HF. By a learned potential, the surface with 4 HCOO on its Hf atom and 4 F fewer is metastable by about 0.7 eV.", "r²SCAN+rVV10": 0.64, "HSE06-D3(BJ)": 0.79, "rev-vdW-DF2": 0.72, "RPBE": 1.35, "ωB97M-V": 0.57}, {"member": "HfF₄(100) with one added HfF₄ unit", "note": "[Hf with 3 HCOO] + HCOOH → [Hf with 4 HCOO] + HF. It starts from a rebuilt surface, 0.09 eV below the prepared one in r²SCAN+rVV10, in which the Hf atom has 6 F as neighbours. HSE06-D3(BJ), rev-vdW-DF2 and above all RPBE put the prepared surface below the rebuilt one, which shifts their values wherever only one side is rebuilt.", "r²SCAN+rVV10": 0.12, "rev-vdW-DF2": 0.16, "RPBE": 0.65, "ωB97M-V": 0.09}, {"member": "SnF₄(001)", "note": "[Sn with 3 HCOO] + HCOOH → [Sn with 4 HCOO] + HF. By a learned potential, the surface with 4 HCOO on its Sn atom and 4 F fewer is metastable by about 0.3 eV.", "r²SCAN+rVV10": -0.18, "rev-vdW-DF2": -0.24, "RPBE": 0.08, "ωB97M-V": -0.17}, {"member": "amorphous HfF₄", "note": "[Hf with 3 HCOO] + HCOOH → [Hf with 4 HCOO] + HF. Its own record lists a doubt.", "r²SCAN+rVV10": 0.05, "HSE06-D3(BJ)": 0.11, "rev-vdW-DF2": 0.15, "RPBE": 0.64, "ωB97M-V": 0.0}, {"member": "amorphous HfOF₂", "note": "[Hf with 3 HCOO] + HCOOH → [Hf with 4 HCOO] + HF. It starts from a rebuilt surface, 0.24 eV below the prepared one in r²SCAN+rVV10, in which the Hf atom has moved 2.1 Å and has 6 F and 1 O as neighbours. With 3 HCOO, the Hf atom has moved 2.3 Å from its place in the rebuilt surface. With 4 HCOO, the Hf atom has moved 2.5 Å from its place in the rebuilt surface. Its own record lists a doubt.", "r²SCAN+rVV10": -0.02, "HSE06-D3(BJ)": 0.06, "rev-vdW-DF2": 0.1, "RPBE": 0.8, "ωB97M-V": -0.05}, {"member": "amorphous HfO₂ with 6.7 F per nm²", "note": "[Hf with 3 HCOO] + HCOOH → [Hf with 4 HCOO] + HF. It starts from a rebuilt surface, 0.21 eV below the prepared one in r²SCAN+rVV10, in which the Hf atom has 5 F and 1 O as neighbours. An O and an F beside that atom have traded sites. With 3 HCOO, 1 of the surface's own O has changed site. That state's energy includes this, on which the methods can differ much. With 4 HCOO, 1 of the surface's own O has changed site. That state's energy includes this, on which the methods can differ much. By a learned potential, the surface with 4 HCOO on its Hf atom and 4 F fewer is metastable by about 0.3 eV. The whole face can rebuild to a lower form. Its own record lists a doubt.", "r²SCAN+rVV10": 0.12, "HSE06-D3(BJ)": 0.1, "rev-vdW-DF2": 0.16, "RPBE": 0.76, "ωB97M-V": 0.09}, {"member": "fluorinated anatase TiO₂(101), with 10.3 F per nm²", "note": "[Ti with 3 HCOO] + HCOOH → [Ti with 4 HCOO] + HF. With 3 HCOO, 1 of the surface's own O has changed site. That state's energy includes this, on which the methods can differ much. With 3 HCOO, the Ti atom has moved 2.8 Å from its site, and is already partly removed. With 4 HCOO, 1 of the surface's own O has changed site. That state's energy includes this, on which the methods can differ much. With 4 HCOO, the Ti atom has moved 2.9 Å from its site, and is already partly removed.", "r²SCAN+rVV10": 0.27, "HSE06-D3(BJ)": 0.31, "rev-vdW-DF2": 0.35, "RPBE": 0.66, "ωB97M-V": 0.27}, {"member": "fluorinated monoclinic HfO₂(-111), with 18.3 F per nm²", "note": "[Hf with 3 HCOO] + HCOOH → [Hf with 4 HCOO] + HF. It starts from a rebuilt surface, 1.19 eV below the prepared one in r²SCAN+rVV10, in which the Hf atom has already come out onto the surface, 6.3 Å from its site, and has 6 F as neighbours. An O and an F have also traded sites 8 Å from that atom, which gives 0.2 eV of that gain. With 3 HCOO, 1 of the surface's own O has changed site. That state's energy includes this, on which the methods can differ much. With 3 HCOO, the Hf atom has moved 5.7 Å from its place in the rebuilt surface. With 4 HCOO, 1 of the surface's own O has changed site. That state's energy includes this, on which the methods can differ much. With 4 HCOO, the Hf atom has moved 5.6 Å from its place in the rebuilt surface. The whole face can rebuild to a lower form. Its own record lists a doubt.", "r²SCAN+rVV10": -0.32, "HSE06-D3(BJ)": -0.34, "rev-vdW-DF2": -0.21, "RPBE": 0.38, "ωB97M-V": -0.4}, {"member": "fluorinated monoclinic ZrO₂(-111), with 18.0 F per nm²", "note": "[Zr with 3 HCOO] + HCOOH → [Zr with 4 HCOO] + HF. It starts from a rebuilt surface, 0.85 eV below the prepared one in r²SCAN+rVV10, in which the Zr atom has already come out onto the surface, 6.4 Å from its site, and has 6 F as neighbours. An O and an F have also traded sites 8 Å from that atom, which gives 0.2 eV of that gain. With 3 HCOO, 1 of the surface's own O has changed site. That state's energy includes this, on which the methods can differ much. With 3 HCOO, the Zr atom has moved 5.7 Å from its place in the rebuilt surface. With 4 HCOO, 1 of the surface's own O has changed site. That state's energy includes this, on which the methods can differ much. With 4 HCOO, the Zr atom has moved 5.7 Å from its place in the rebuilt surface. The whole face can rebuild to a lower form. Its own record lists a doubt.", "r²SCAN+rVV10": -0.3, "HSE06-D3(BJ)": -0.3, "rev-vdW-DF2": -0.18, "RPBE": 0.42, "ωB97M-V": -0.36}, {"member": "fluorinated rutile SnO₂(110), with 9.3 F per nm²", "note": "[Sn with 3 HCOO] + HCOOH → [Sn with 4 HCOO] + HF. With 4 HCOO, 2 of the surface's own O have changed site. That state's energy includes this, on which the methods can differ much. With 4 HCOO, the Sn atom has moved 6.0 Å from its site, and is already partly removed. By a learned potential, the surface with 4 HCOO on its Sn atom and 4 F fewer is metastable by about 4.0 eV. Its own record lists a doubt.", "r²SCAN+rVV10": 0.7, "HSE06-D3(BJ)": 0.45, "rev-vdW-DF2": 0.61, "RPBE": 0.09, "ωB97M-V": 0.58}, {"member": "β-ZrF₄(-111)", "note": "[Zr with 3 HCOO] + HCOOH → [Zr with 4 HCOO] + HF. By a learned potential, the surface with 4 HCOO on its Zr atom and 4 F fewer is metastable by about 0.2 eV.", "r²SCAN+rVV10": 0.24, "HSE06-D3(BJ)": 0.06, "ωB97M-V": 0.25}, {"member": "β-ZrF₄(100)", "note": "[Zr with 3 HCOO] + HCOOH → [Zr with 4 HCOO] + HF. By a learned potential, the surface with 4 HCOO on its Zr atom and 4 F fewer is metastable by about 1.4 eV.", "r²SCAN+rVV10": 0.59, "HSE06-D3(BJ)": 0.78, "rev-vdW-DF2": 0.69, "RPBE": 1.33, "ωB97M-V": 0.59}, {"member": "β-ZrF₄(100) with one added ZrF₄ unit", "note": "[Zr with 3 HCOO] + HCOOH → [Zr with 4 HCOO] + HF. It starts from a rebuilt surface, 0.06 eV below the prepared one in r²SCAN+rVV10, in which the Zr atom has 6 F as neighbours. HSE06-D3(BJ), rev-vdW-DF2 and above all RPBE put the prepared surface below the rebuilt one, which shifts their values wherever only one side is rebuilt.", "r²SCAN+rVV10": 0.12, "HSE06-D3(BJ)": 0.15, "rev-vdW-DF2": 0.16, "RPBE": 0.64, "ωB97M-V": 0.1}]}, {"quantity": "the energy for the atom to leave with its ligands, in eV", "methods_and_checks": ["A model of a step in thermal atomic layer etching. Materials and reagents are varied systematically, so this pair needn't be a known or workable etch. Each value is the energy of its equation's right side less the left, so a large positive one is a very unfavourable step. What isn't in square brackets is a gas. Each gas is the one written molecule, though some would condense or form dimers, as those of Al and Ga do strongly. Plane-wave PAW DFT, with no zero-point terms. Learned potentials proposed the structures, r²SCAN+rVV10 converged them, and any other method is a single point on those. RPBE has no dispersion term, so can put a state that dispersion binds, as it does a large adsorbed molecule, far too high. This sort missed our check against the temperatures at which chlorosilanes and TiCl₄ begin to etch fluoride powders, which tests only an order. Over 17 cases, the energy of an atom's whole removal from one flat face in r²SCAN+rVV10 put 28 of 38 like pairs (74%) in the measured order, where the mark was 75% and chance gives 50%. Those cases rest on seven slabs, and no other ligand or sort of surface was tested. With two or more ligands on the atom, one search alone can miss a far lower form. "], "members": [{"member": "HfF₄(100)", "note": "[Hf with 4 HCOO] → [vacancy] + Hf(HCOO)₄. By a learned potential, the surface with 4 HCOO on its Hf atom and 4 F fewer is metastable by about 0.7 eV.", "r²SCAN+rVV10": 4.89, "HSE06-D3(BJ)": 4.28, "rev-vdW-DF2": 3.65, "RPBE": 0.11, "ωB97M-V": 5.07}, {"member": "HfF₄(100) with one added HfF₄ unit", "note": "[Hf with 4 HCOO] → [vacancy] + Hf(HCOO)₄. It starts from a rebuilt surface, 0.09 eV below the prepared one in r²SCAN+rVV10, in which the Hf atom has 6 F as neighbours. HSE06-D3(BJ), rev-vdW-DF2 and above all RPBE put the prepared surface below the rebuilt one, which shifts their values wherever only one side is rebuilt.", "r²SCAN+rVV10": 3.87, "HSE06-D3(BJ)": 3.55, "rev-vdW-DF2": 3.1, "RPBE": 0.56, "ωB97M-V": 4.03}, {"member": "SnF₄(001)", "note": "[Sn with 4 HCOO] → [vacancy] + Sn(HCOO)₄. By a learned potential, the surface with 4 HCOO on its Sn atom and 4 F fewer is metastable by about 0.3 eV.", "r²SCAN+rVV10": 4.05, "HSE06-D3(BJ)": 3.59, "rev-vdW-DF2": 3.0, "RPBE": 0.49, "ωB97M-V": 3.99}, {"member": "amorphous HfF₄", "note": "[Hf with 4 HCOO] → [vacancy] + Hf(HCOO)₄. Its own record lists a doubt.", "r²SCAN+rVV10": 4.19, "HSE06-D3(BJ)": 3.94, "rev-vdW-DF2": 3.36, "ωB97M-V": 4.36}, {"member": "amorphous HfOF₂", "note": "[Hf with 4 HCOO] → [vacancy] + Hf(HCOO)₄. It starts from a rebuilt surface, 0.24 eV below the prepared one in r²SCAN+rVV10, in which the Hf atom has moved 2.1 Å and has 6 F and 1 O as neighbours. With 4 HCOO, the Hf atom has moved 2.5 Å from its place in the rebuilt surface. Its own record lists a doubt.", "r²SCAN+rVV10": 4.42, "HSE06-D3(BJ)": 4.06, "rev-vdW-DF2": 3.49, "RPBE": 0.5, "ωB97M-V": 4.57}, {"member": "amorphous HfO₂ with 6.7 F per nm²", "note": "[Hf with 4 HCOO] → [vacancy] + Hf(HCOO)₄. It starts from a rebuilt surface, 0.21 eV below the prepared one in r²SCAN+rVV10, in which the Hf atom has 5 F and 1 O as neighbours. An O and an F beside that atom have traded sites. With 4 HCOO, 1 of the surface's own O has changed site. That state's energy includes this, on which the methods can differ much. Around the vacancy, 1 of the surface's own O has changed site. That state's energy includes this, on which the methods can differ much. By a learned potential, the surface with 4 HCOO on its Hf atom and 4 F fewer is metastable by about 0.3 eV. The whole face can rebuild to a lower form. Its own record lists a doubt.", "r²SCAN+rVV10": 5.54, "HSE06-D3(BJ)": 5.38, "rev-vdW-DF2": 4.6, "RPBE": 1.69, "ωB97M-V": 5.74}, {"member": "fluorinated anatase TiO₂(101), with 10.3 F per nm²", "note": "[Ti with 4 HCOO] → [vacancy] + Ti(HCOO)₄. With 4 HCOO, 1 of the surface's own O has changed site. That state's energy includes this, on which the methods can differ much. With 4 HCOO, the Ti atom has moved 2.9 Å from its site, and is already partly removed. Around the vacancy, 1 of the surface's own O has changed site. That state's energy includes this, on which the methods can differ much.", "r²SCAN+rVV10": 3.72, "HSE06-D3(BJ)": 4.01, "rev-vdW-DF2": 3.21, "RPBE": 1.45, "ωB97M-V": 3.92}, {"member": "fluorinated monoclinic HfO₂(-111), with 18.3 F per nm²", "note": "[Hf with 4 HCOO] → [vacancy] + Hf(HCOO)₄. It starts from a rebuilt surface, 1.19 eV below the prepared one in r²SCAN+rVV10, in which the Hf atom has already come out onto the surface, 6.3 Å from its site, and has 6 F as neighbours. An O and an F have also traded sites 8 Å from that atom, which gives 0.2 eV of that gain. With 4 HCOO, 1 of the surface's own O has changed site. That state's energy includes this, on which the methods can differ much. With 4 HCOO, the Hf atom has moved 5.6 Å from its place in the rebuilt surface. The whole face can rebuild to a lower form. Its own record lists a doubt.", "r²SCAN+rVV10": 4.69, "HSE06-D3(BJ)": 4.54, "rev-vdW-DF2": 3.74, "RPBE": 0.56, "ωB97M-V": 4.96}, {"member": "fluorinated monoclinic ZrO₂(-111), with 18.0 F per nm²", "note": "[Zr with 4 HCOO] → [vacancy] + Zr(HCOO)₄. It starts from a rebuilt surface, 0.85 eV below the prepared one in r²SCAN+rVV10, in which the Zr atom has already come out onto the surface, 6.4 Å from its site, and has 6 F as neighbours. An O and an F have also traded sites 8 Å from that atom, which gives 0.2 eV of that gain. With 4 HCOO, 1 of the surface's own O has changed site. That state's energy includes this, on which the methods can differ much. With 4 HCOO, the Zr atom has moved 5.7 Å from its place in the rebuilt surface. The whole face can rebuild to a lower form. Its own record lists a doubt.", "r²SCAN+rVV10": 4.53, "HSE06-D3(BJ)": 4.49, "rev-vdW-DF2": 3.7, "RPBE": 0.52, "ωB97M-V": 4.83}, {"member": "fluorinated rutile SnO₂(110), with 9.3 F per nm²", "note": "[Sn with 4 HCOO] → [vacancy] + Sn(HCOO)₄. With 4 HCOO, 2 of the surface's own O have changed site. That state's energy includes this, on which the methods can differ much. With 4 HCOO, the Sn atom has moved 6.0 Å from its site, and is already partly removed. By a learned potential, the surface with 4 HCOO on its Sn atom and 4 F fewer is metastable by about 4.0 eV. Its own record lists a doubt.", "r²SCAN+rVV10": 3.65, "HSE06-D3(BJ)": 3.72, "rev-vdW-DF2": 2.72, "RPBE": 0.69, "ωB97M-V": 3.92}, {"member": "β-ZrF₄(-111)", "note": "[Zr with 4 HCOO] → [vacancy] + Zr(HCOO)₄. By a learned potential, the surface with 4 HCOO on its Zr atom and 4 F fewer is metastable by about 0.2 eV.", "r²SCAN+rVV10": 3.3, "HSE06-D3(BJ)": 3.15, "rev-vdW-DF2": 2.59, "RPBE": 0.33, "ωB97M-V": 3.32}, {"member": "β-ZrF₄(100)", "note": "[Zr with 4 HCOO] → [vacancy] + Zr(HCOO)₄. By a learned potential, the surface with 4 HCOO on its Zr atom and 4 F fewer is metastable by about 1.4 eV.", "r²SCAN+rVV10": 4.62, "HSE06-D3(BJ)": 4.05, "rev-vdW-DF2": 3.45, "RPBE": -0.11, "ωB97M-V": 4.74}, {"member": "β-ZrF₄(100) with one added ZrF₄ unit", "note": "[Zr with 4 HCOO] → [vacancy] + Zr(HCOO)₄. It starts from a rebuilt surface, 0.06 eV below the prepared one in r²SCAN+rVV10, in which the Zr atom has 6 F as neighbours. HSE06-D3(BJ), rev-vdW-DF2 and above all RPBE put the prepared surface below the rebuilt one, which shifts their values wherever only one side is rebuilt.", "r²SCAN+rVV10": 3.66, "HSE06-D3(BJ)": 3.36, "rev-vdW-DF2": 2.93, "RPBE": 0.39, "ωB97M-V": 3.78}]}, {"quantity": "the energy of the whole removal from this site, in eV", "methods_and_checks": ["A model of a step in thermal atomic layer etching. Materials and reagents are varied systematically, so this pair needn't be a known or workable etch. Each value is the energy of its equation's right side less the left, so a large positive one is a very unfavourable step. What isn't in square brackets is a gas. Each gas is the one written molecule, though some would condense or form dimers, as those of Al and Ga do strongly. Plane-wave PAW DFT, with no zero-point terms. Learned potentials proposed the structures, r²SCAN+rVV10 converged them, and any other method is a single point on those. RPBE has no dispersion term, so can put a state that dispersion binds, as it does a large adsorbed molecule, far too high. This sort missed our check against the temperatures at which chlorosilanes and TiCl₄ begin to etch fluoride powders, which tests only an order. Over 17 cases, the energy of an atom's whole removal from one flat face in r²SCAN+rVV10 put 28 of 38 like pairs (74%) in the measured order, where the mark was 75% and chance gives 50%. Those cases rest on seven slabs, and no other ligand or sort of surface was tested. With two or more ligands on the atom, one search alone can miss a far lower form. "], "members": [{"member": "HfF₄(100)", "note": "[surface] + 4 HCOOH → [vacancy] + Hf(HCOO)₄ + 4 HF.", "r²SCAN+rVV10": 4.24, "HSE06-D3(BJ)": 3.96, "rev-vdW-DF2": 3.61, "RPBE": 2.51, "ωB97M-V": 4.17}, {"member": "HfF₄(100) with one added HfF₄ unit", "note": "[surface] + 4 HCOOH → [vacancy] + Hf(HCOO)₄ + 4 HF. It starts from a rebuilt surface, 0.09 eV below the prepared one in r²SCAN+rVV10, in which the Hf atom has 6 F as neighbours. HSE06-D3(BJ), rev-vdW-DF2 and above all RPBE put the prepared surface below the rebuilt one, which shifts their values wherever only one side is rebuilt.", "r²SCAN+rVV10": 2.8, "HSE06-D3(BJ)": 2.34, "rev-vdW-DF2": 2.18, "ωB97M-V": 2.75}, {"member": "SnF₄(001)", "note": "[surface] + 4 HCOOH → [vacancy] + Sn(HCOO)₄ + 4 HF.", "r²SCAN+rVV10": 4.0, "HSE06-D3(BJ)": 3.75, "rev-vdW-DF2": 2.9, "RPBE": 1.85, "ωB97M-V": 3.89}, {"member": "amorphous HfF₄", "note": "[surface] + 4 HCOOH → [vacancy] + Hf(HCOO)₄ + 4 HF. Its own record lists a doubt.", "r²SCAN+rVV10": 3.59, "HSE06-D3(BJ)": 3.46, "rev-vdW-DF2": 3.14, "RPBE": 2.42, "ωB97M-V": 3.54}, {"member": "amorphous HfOF₂", "note": "[surface] + 4 HCOOH → [vacancy] + Hf(HCOO)₄ + 4 HF. It starts from a rebuilt surface, 0.24 eV below the prepared one in r²SCAN+rVV10, in which the Hf atom has moved 2.1 Å and has 6 F and 1 O as neighbours. Its own record lists a doubt.", "r²SCAN+rVV10": 3.78, "HSE06-D3(BJ)": 3.38, "rev-vdW-DF2": 3.17, "ωB97M-V": 3.77}, {"member": "amorphous HfO₂ with 6.7 F per nm²", "note": "[surface] + 4 HCOOH → [vacancy] + Hf(HCOO)₄ + 4 HF. It starts from a rebuilt surface, 0.21 eV below the prepared one in r²SCAN+rVV10, in which the Hf atom has 5 F and 1 O as neighbours. An O and an F beside that atom have traded sites. Around the vacancy, 1 of the surface's own O has changed site. That state's energy includes this, on which the methods can differ much. The whole face can rebuild to a lower form. Its own record lists a doubt.", "r²SCAN+rVV10": 5.12, "HSE06-D3(BJ)": 5.0, "rev-vdW-DF2": 4.55, "RPBE": 3.68, "ωB97M-V": 5.14}, {"member": "fluorinated anatase TiO₂(101), with 10.3 F per nm²", "note": "[surface] + 4 HCOOH → [vacancy] + Ti(HCOO)₄ + 4 HF. Around the vacancy, 1 of the surface's own O has changed site. That state's energy includes this, on which the methods can differ much.", "r²SCAN+rVV10": 5.01, "HSE06-D3(BJ)": 5.29, "rev-vdW-DF2": 4.53, "RPBE": 3.72, "ωB97M-V": 5.12}, {"member": "fluorinated monoclinic HfO₂(-111), with 18.3 F per nm²", "note": "[surface] + 4 HCOOH → [vacancy] + Hf(HCOO)₄ + 4 HF. It starts from a rebuilt surface, 1.19 eV below the prepared one in r²SCAN+rVV10, in which the Hf atom has already come out onto the surface, 6.3 Å from its site, and has 6 F as neighbours. An O and an F have also traded sites 8 Å from that atom, which gives 0.2 eV of that gain. The whole face can rebuild to a lower form. Its own record lists a doubt.", "r²SCAN+rVV10": 3.37, "HSE06-D3(BJ)": 3.32, "rev-vdW-DF2": 3.11, "RPBE": 2.74, "ωB97M-V": 3.35}, {"member": "fluorinated monoclinic ZrO₂(-111), with 18.0 F per nm²", "note": "[surface] + 4 HCOOH → [vacancy] + Zr(HCOO)₄ + 4 HF. It starts from a rebuilt surface, 0.85 eV below the prepared one in r²SCAN+rVV10, in which the Zr atom has already come out onto the surface, 6.4 Å from its site, and has 6 F as neighbours. An O and an F have also traded sites 8 Å from that atom, which gives 0.2 eV of that gain. The whole face can rebuild to a lower form. Its own record lists a doubt.", "r²SCAN+rVV10": 3.39, "HSE06-D3(BJ)": 3.35, "rev-vdW-DF2": 3.14, "RPBE": 2.74, "ωB97M-V": 3.39}, {"member": "fluorinated rutile SnO₂(110), with 9.3 F per nm²", "note": "[surface] + 4 HCOOH → [vacancy] + Sn(HCOO)₄ + 4 HF. Its own record lists a doubt.", "r²SCAN+rVV10": 5.39, "HSE06-D3(BJ)": 5.44, "rev-vdW-DF2": 4.31, "RPBE": 3.05, "ωB97M-V": 5.58}, {"member": "β-ZrF₄(-111)", "note": "[surface] + 4 HCOOH → [vacancy] + Zr(HCOO)₄ + 4 HF.", "r²SCAN+rVV10": 3.48, "HSE06-D3(BJ)": 3.31, "rev-vdW-DF2": 3.06, "RPBE": 2.37, "ωB97M-V": 3.43}, {"member": "β-ZrF₄(100)", "note": "[surface] + 4 HCOOH → [vacancy] + Zr(HCOO)₄ + 4 HF.", "r²SCAN+rVV10": 4.18, "HSE06-D3(BJ)": 3.99, "rev-vdW-DF2": 3.6, "RPBE": 2.5, "ωB97M-V": 4.18}, {"member": "β-ZrF₄(100) with one added ZrF₄ unit", "note": "[surface] + 4 HCOOH → [vacancy] + Zr(HCOO)₄ + 4 HF. It starts from a rebuilt surface, 0.06 eV below the prepared one in r²SCAN+rVV10, in which the Zr atom has 6 F as neighbours. HSE06-D3(BJ), rev-vdW-DF2 and above all RPBE put the prepared surface below the rebuilt one, which shifts their values wherever only one side is rebuilt.", "r²SCAN+rVV10": 2.83, "HSE06-D3(BJ)": 2.43, "rev-vdW-DF2": 2.25, "ωB97M-V": 2.8}]}, {"quantity": "the energy of the whole removal from the bulk crystal, in eV", "methods_and_checks": ["A model of a step in thermal atomic layer etching. Materials and reagents are varied systematically, so this pair needn't be a known or workable etch. Each value is the energy of its equation's right side less the left, so a large positive one is a very unfavourable step. What isn't in square brackets is a gas. Each gas is the one written molecule, though some would condense or form dimers, as those of Al and Ga do strongly. Plane-wave PAW DFT, with no zero-point terms. Learned potentials proposed the structures, r²SCAN+rVV10 converged them, and any other method is a single point on those. RPBE has no dispersion term, so can put a state that dispersion binds, as it does a large adsorbed molecule, far too high. This sort missed our check against the temperatures at which chlorosilanes and TiCl₄ begin to etch fluoride powders, which tests only an order. Over 17 cases, the energy of an atom's whole removal from one flat face in r²SCAN+rVV10 put 28 of 38 like pairs (74%) in the measured order, where the mark was 75% and chance gives 50%. Those cases rest on seven slabs, and no other ligand or sort of surface was tested. With two or more ligands on the atom, one search alone can miss a far lower form. "], "members": [{"member": "HfF₄(100)", "note": "[Hf's share of the crystal] + 4 HCOOH → Hf(HCOO)₄ + 4 HF. It doesn't depend on the face.", "r²SCAN+rVV10": 3.32, "HSE06-D3(BJ)": 3.12, "rev-vdW-DF2": 2.89, "RPBE": 2.19, "ωB97M-V": 3.25}, {"member": "HfF₄(100) with one added HfF₄ unit", "note": "[Hf's share of the crystal] + 4 HCOOH → Hf(HCOO)₄ + 4 HF. It doesn't depend on the face.", "r²SCAN+rVV10": 3.32, "HSE06-D3(BJ)": 3.12, "rev-vdW-DF2": 2.89, "RPBE": 2.19, "ωB97M-V": 3.25}, {"member": "SnF₄(001)", "note": "[Sn's share of the crystal] + 4 HCOOH → Sn(HCOO)₄ + 4 HF. It doesn't depend on the face.", "r²SCAN+rVV10": 1.57, "HSE06-D3(BJ)": 1.45, "rev-vdW-DF2": 1.09, "RPBE": 0.67, "ωB97M-V": 1.56}, {"member": "β-ZrF₄(-111)", "note": "[Zr's share of the crystal] + 4 HCOOH → Zr(HCOO)₄ + 4 HF. It doesn't depend on the face.", "r²SCAN+rVV10": 3.32, "HSE06-D3(BJ)": 3.17, "rev-vdW-DF2": 2.93, "RPBE": 2.22, "ωB97M-V": 3.31}, {"member": "β-ZrF₄(100)", "note": "[Zr's share of the crystal] + 4 HCOOH → Zr(HCOO)₄ + 4 HF. It doesn't depend on the face.", "r²SCAN+rVV10": 3.32, "HSE06-D3(BJ)": 3.17, "rev-vdW-DF2": 2.93, "RPBE": 2.22, "ωB97M-V": 3.31}, {"member": "β-ZrF₄(100) with one added ZrF₄ unit", "note": "[Zr's share of the crystal] + 4 HCOOH → Zr(HCOO)₄ + 4 HF. It doesn't depend on the face.", "r²SCAN+rVV10": 3.32, "HSE06-D3(BJ)": 3.17, "rev-vdW-DF2": 2.93, "RPBE": 2.22, "ωB97M-V": 3.31}], "agreement": {"margin": 0.03, "all methods but RPBE": {"on_each_member's_sign": {"agree": 6, "disagree": 0}, "on_each_pair's_order": {"agree": 5, "disagree": 0, "too_close_to_tell": 10}}, "all methods": {"on_each_member's_sign": {"agree": 6, "disagree": 0}, "on_each_pair's_order": {"agree": 5, "disagree": 0, "too_close_to_tell": 10}}, "HSE06-D3(BJ) against r²SCAN+rVV10": {"on_each_member's_sign": {"agree": 6, "disagree": 0}, "on_each_pair's_order": {"agree": 5, "disagree": 0, "too_close_to_tell": 10}, "mean_difference": -0.162, "mean_absolute_difference_as_percent_of_the_mean_size": 5.3, "mean_absolute_difference_in_changes_between_members_as_percent_of_their_mean_size": 6.3}, "rev-vdW-DF2 against r²SCAN+rVV10": {"on_each_member's_sign": {"agree": 6, "disagree": 0}, "on_each_pair's_order": {"agree": 5, "disagree": 0, "too_close_to_tell": 10}, "mean_difference": -0.418, "mean_absolute_difference_as_percent_of_the_mean_size": 13.8, "mean_absolute_difference_in_changes_between_members_as_percent_of_their_mean_size": 7.0}, "ωB97M-V against r²SCAN+rVV10": {"on_each_member's_sign": {"agree": 6, "disagree": 0}, "on_each_pair's_order": {"agree": 5, "disagree": 0, "too_close_to_tell": 10}, "mean_difference": -0.03, "mean_absolute_difference_as_percent_of_the_mean_size": 1.0, "mean_absolute_difference_in_changes_between_members_as_percent_of_their_mean_size": 5.5}, "RPBE against r²SCAN+rVV10": {"on_each_member's_sign": {"agree": 6, "disagree": 0}, "on_each_pair's_order": {"agree": 5, "disagree": 0, "too_close_to_tell": 10}, "mean_difference": -1.08, "mean_absolute_difference_as_percent_of_the_mean_size": 35.6, "mean_absolute_difference_in_changes_between_members_as_percent_of_their_mean_size": 14.2}}}]}